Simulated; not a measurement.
{"series": "Lone atoms going under Cu(110)", "what_changes": "the guest", "about": "These values are gathered from the members' own records, and the series may have further members that aren't given here. A pair of members is compared in the methods that have both. The methods disagree on it if two put it in opposite orders, each by more than any stated margin, and it's otherwise too close to tell if one is within that margin. Signs are counted likewise. A percentage is null where the mean size is within the margin. Agreement between methods doesn't show that they're right.", "quantities": [{"quantity": "the shallow state's energy over that on the face, in eV", "methods_and_checks": ["Plane-wave PAW DFT in VASP 6.6.1, with its usual datasets at 450 eV. rev-vdW-DF2 made the structures, from the proposals of the learned potential PET-MAD. RPBE, BEEF-vdW and r²SCAN+rVV10 are single points on those, with all lengths scaled to each one's own lattice. The face is an ideal one, in a small cell with no other defect, and energies are electronic unless they say otherwise. The shallow zone is the first 2 to 3 Å under the face, and the deep one the next as many. The values are for one atom going under, while any others stay on the face. Our check against measurements, mostly quoted ones, had only lone atoms in pure metals, with no halogen and only two on a lattice site. It added the interstitials' zero-point energies. For the deepest H's energy against the enthalpy of solution in the bulk, in 14 cases (H), rev-vdW-DF2 was off by a mean 0.11 eV (24% of their mean size), and by 21% in the changes between them, which met our mark. The first figure is 42% in RPBE, 52% in BEEF-vdW and 23% in r²SCAN+rVV10. For the face's state against the deepest, beside the enthalpy of segregation, in 15 cases (C, S, Si and H), rev-vdW-DF2 was off by a mean 0.29 eV (23% of their mean size), and by 56% in the changes between them, which missed our mark. The first figure is 25% in RPBE, 25% in BEEF-vdW and 30% in r²SCAN+rVV10. Those on a lattice site were off by 0.70 eV (50%) and 0.75 eV (79%), against measurements that we had marked beforehand as weak. For the barriers against measured ones, most of which are of diffusion in the bulk and were set beside the inner hop's, in 15 cases (C, H, N and O), rev-vdW-DF2 was off by a mean 0.24 eV (18% of their mean size), and by 34% in the changes between them, which missed our mark. The first figure is 17% in RPBE, 19% in BEEF-vdW and 19% in r²SCAN+rVV10."], "members": [{"member": "H", "rev-vdW-DF2": 0.53, "RPBE": 0.49, "BEEF-vdW": 0.51, "r²SCAN+rVV10": 0.58}, {"member": "B", "note": "The shallow state has one of the film's atoms 1.4 Å off its site, so its energy includes that rearrangement.", "rev-vdW-DF2": 0.02, "RPBE": -0.01, "BEEF-vdW": -0.03, "r²SCAN+rVV10": 0.09}, {"member": "N", "note": "The shallow state has one of the film's atoms 1.2 Å off its site, so its energy includes that rearrangement. The top before the deep state has a whole plane of the film shifted sideways by 0.3 Å, so its energy may depend on the slab's size.", "rev-vdW-DF2": 0.61, "RPBE": 0.58, "BEEF-vdW": 0.54, "r²SCAN+rVV10": 0.75}, {"member": "O", "rev-vdW-DF2": 1.48, "RPBE": 1.53, "BEEF-vdW": 1.41, "r²SCAN+rVV10": 1.6}], "agreement": {"margin": 0.05, "all methods": {"on_each_member's_sign": {"agree": 3, "disagree": 0, "too_close_to_tell": 1}, "on_each_pair's_order": {"agree": 5, "disagree": 0, "too_close_to_tell": 1}}, "RPBE against rev-vdW-DF2": {"on_each_member's_sign": {"agree": 3, "disagree": 0, "too_close_to_tell": 1}, "on_each_pair's_order": {"agree": 6, "disagree": 0}, "mean_difference": -0.0125, "mean_absolute_difference_as_percent_of_the_mean_size": 5.7, "mean_absolute_difference_in_changes_between_members_as_percent_of_their_mean_size": 6.1}, "BEEF-vdW against rev-vdW-DF2": {"on_each_member's_sign": {"agree": 3, "disagree": 0, "too_close_to_tell": 1}, "on_each_pair's_order": {"agree": 5, "disagree": 0, "too_close_to_tell": 1}, "mean_difference": -0.0525, "mean_absolute_difference_as_percent_of_the_mean_size": 8.0, "mean_absolute_difference_in_changes_between_members_as_percent_of_their_mean_size": 3.8}, "r²SCAN+rVV10 against rev-vdW-DF2": {"on_each_member's_sign": {"agree": 3, "disagree": 0, "too_close_to_tell": 1}, "on_each_pair's_order": {"agree": 6, "disagree": 0}, "mean_difference": 0.095, "mean_absolute_difference_as_percent_of_the_mean_size": 14.4, "mean_absolute_difference_in_changes_between_members_as_percent_of_their_mean_size": 7.2}}}, {"quantity": "the deep state's energy over that on the face, in eV", "methods_and_checks": ["Plane-wave PAW DFT in VASP 6.6.1, with its usual datasets at 450 eV. rev-vdW-DF2 made the structures, from the proposals of the learned potential PET-MAD. RPBE, BEEF-vdW and r²SCAN+rVV10 are single points on those, with all lengths scaled to each one's own lattice. The face is an ideal one, in a small cell with no other defect, and energies are electronic unless they say otherwise. The shallow zone is the first 2 to 3 Å under the face, and the deep one the next as many. The values are for one atom going under, while any others stay on the face. Our check against measurements, mostly quoted ones, had only lone atoms in pure metals, with no halogen and only two on a lattice site. It added the interstitials' zero-point energies. For the deepest H's energy against the enthalpy of solution in the bulk, in 14 cases (H), rev-vdW-DF2 was off by a mean 0.11 eV (24% of their mean size), and by 21% in the changes between them, which met our mark. The first figure is 42% in RPBE, 52% in BEEF-vdW and 23% in r²SCAN+rVV10. For the face's state against the deepest, beside the enthalpy of segregation, in 15 cases (C, S, Si and H), rev-vdW-DF2 was off by a mean 0.29 eV (23% of their mean size), and by 56% in the changes between them, which missed our mark. The first figure is 25% in RPBE, 25% in BEEF-vdW and 30% in r²SCAN+rVV10. Those on a lattice site were off by 0.70 eV (50%) and 0.75 eV (79%), against measurements that we had marked beforehand as weak. For the barriers against measured ones, most of which are of diffusion in the bulk and were set beside the inner hop's, in 15 cases (C, H, N and O), rev-vdW-DF2 was off by a mean 0.24 eV (18% of their mean size), and by 34% in the changes between them, which missed our mark. The first figure is 17% in RPBE, 19% in BEEF-vdW and 19% in r²SCAN+rVV10."], "members": [{"member": "H", "rev-vdW-DF2": 0.6, "RPBE": 0.56, "BEEF-vdW": 0.58, "r²SCAN+rVV10": 0.67}, {"member": "B", "note": "The shallow state has one of the film's atoms 1.4 Å off its site, so its energy includes that rearrangement.", "rev-vdW-DF2": 0.52, "RPBE": 0.37, "BEEF-vdW": 0.36, "r²SCAN+rVV10": 0.72}, {"member": "N", "note": "The shallow state has one of the film's atoms 1.2 Å off its site, so its energy includes that rearrangement. The top before the deep state has a whole plane of the film shifted sideways by 0.3 Å, so its energy may depend on the slab's size.", "rev-vdW-DF2": 1.0, "RPBE": 0.95, "BEEF-vdW": 0.93, "r²SCAN+rVV10": 1.18}, {"member": "O", "rev-vdW-DF2": 1.76, "RPBE": 1.78, "BEEF-vdW": 1.67, "r²SCAN+rVV10": 1.91}, {"member": "F", "note": "The state on the face has an imaginary mode, of 88i cm⁻¹, so a lower structure may lie near. The deep state has a whole plane of the film shifted sideways by 0.4 Å, so its energy may depend on the slab's size. The deep state isn't the lowest that was found. A structure with one of the film's atoms moved by over 1.5 Å lies 0.54 eV lower, in rev-vdW-DF2 on the structures' mesh, and such structures weren't sought for themselves. The top before the deep state has a whole plane of the film shifted sideways by 0.3 Å, so its energy may depend on the slab's size.", "rev-vdW-DF2": 3.19, "RPBE": 3.15, "BEEF-vdW": 2.99, "r²SCAN+rVV10": 3.43}], "agreement": {"margin": 0.05, "all methods": {"on_each_member's_sign": {"agree": 5, "disagree": 0}, "on_each_pair's_order": {"agree": 9, "disagree": 0, "too_close_to_tell": 1}}, "RPBE against rev-vdW-DF2": {"on_each_member's_sign": {"agree": 5, "disagree": 0}, "on_each_pair's_order": {"agree": 10, "disagree": 0}, "mean_difference": -0.052, "mean_absolute_difference_as_percent_of_the_mean_size": 4.2, "mean_absolute_difference_in_changes_between_members_as_percent_of_their_mean_size": 5.4}, "BEEF-vdW against rev-vdW-DF2": {"on_each_member's_sign": {"agree": 5, "disagree": 0}, "on_each_pair's_order": {"agree": 10, "disagree": 0}, "mean_difference": -0.108, "mean_absolute_difference_as_percent_of_the_mean_size": 7.6, "mean_absolute_difference_in_changes_between_members_as_percent_of_their_mean_size": 6.9}, "r²SCAN+rVV10 against rev-vdW-DF2": {"on_each_member's_sign": {"agree": 5, "disagree": 0}, "on_each_pair's_order": {"agree": 9, "disagree": 0, "too_close_to_tell": 1}, "mean_difference": 0.168, "mean_absolute_difference_as_percent_of_the_mean_size": 11.9, "mean_absolute_difference_in_changes_between_members_as_percent_of_their_mean_size": 6.0}}}, {"quantity": "the barrier from the face to the shallow state, in eV", "methods_and_checks": ["Plane-wave PAW DFT in VASP 6.6.1, with its usual datasets at 450 eV. rev-vdW-DF2 made the structures, from the proposals of the learned potential PET-MAD. RPBE, BEEF-vdW and r²SCAN+rVV10 are single points on those, with all lengths scaled to each one's own lattice. The face is an ideal one, in a small cell with no other defect, and energies are electronic unless they say otherwise. The shallow zone is the first 2 to 3 Å under the face, and the deep one the next as many. The values are for one atom going under, while any others stay on the face. Our check against measurements, mostly quoted ones, had only lone atoms in pure metals, with no halogen and only two on a lattice site. It added the interstitials' zero-point energies. For the deepest H's energy against the enthalpy of solution in the bulk, in 14 cases (H), rev-vdW-DF2 was off by a mean 0.11 eV (24% of their mean size), and by 21% in the changes between them, which met our mark. The first figure is 42% in RPBE, 52% in BEEF-vdW and 23% in r²SCAN+rVV10. For the face's state against the deepest, beside the enthalpy of segregation, in 15 cases (C, S, Si and H), rev-vdW-DF2 was off by a mean 0.29 eV (23% of their mean size), and by 56% in the changes between them, which missed our mark. The first figure is 25% in RPBE, 25% in BEEF-vdW and 30% in r²SCAN+rVV10. Those on a lattice site were off by 0.70 eV (50%) and 0.75 eV (79%), against measurements that we had marked beforehand as weak. For the barriers against measured ones, most of which are of diffusion in the bulk and were set beside the inner hop's, in 15 cases (C, H, N and O), rev-vdW-DF2 was off by a mean 0.24 eV (18% of their mean size), and by 34% in the changes between them, which missed our mark. The first figure is 17% in RPBE, 19% in BEEF-vdW and 19% in r²SCAN+rVV10."], "members": [{"member": "H", "rev-vdW-DF2": 0.89, "RPBE": 0.84, "BEEF-vdW": 0.85, "r²SCAN+rVV10": 0.99}, {"member": "B", "note": "The shallow state has one of the film's atoms 1.4 Å off its site, so its energy includes that rearrangement.", "rev-vdW-DF2": 0.25, "RPBE": 0.24, "BEEF-vdW": 0.24, "r²SCAN+rVV10": 0.3}, {"member": "N", "note": "The shallow state has one of the film's atoms 1.2 Å off its site, so its energy includes that rearrangement. The top before the deep state has a whole plane of the film shifted sideways by 0.3 Å, so its energy may depend on the slab's size.", "rev-vdW-DF2": 0.64, "RPBE": 0.63, "BEEF-vdW": 0.59, "r²SCAN+rVV10": 0.77}, {"member": "O", "rev-vdW-DF2": 1.87, "RPBE": 1.92, "BEEF-vdW": 1.76, "r²SCAN+rVV10": 2.07}], "agreement": {"margin": 0.05, "all methods": {"on_each_member's_sign": {"agree": 4, "disagree": 0}, "on_each_pair's_order": {"agree": 6, "disagree": 0}}, "RPBE against rev-vdW-DF2": {"on_each_member's_sign": {"agree": 4, "disagree": 0}, "on_each_pair's_order": {"agree": 6, "disagree": 0}, "mean_difference": -0.005, "mean_absolute_difference_as_percent_of_the_mean_size": 3.3, "mean_absolute_difference_in_changes_between_members_as_percent_of_their_mean_size": 5.9}, "BEEF-vdW against rev-vdW-DF2": {"on_each_member's_sign": {"agree": 4, "disagree": 0}, "on_each_pair's_order": {"agree": 6, "disagree": 0}, "mean_difference": -0.0525, "mean_absolute_difference_as_percent_of_the_mean_size": 5.8, "mean_absolute_difference_in_changes_between_members_as_percent_of_their_mean_size": 6.1}, "r²SCAN+rVV10 against rev-vdW-DF2": {"on_each_member's_sign": {"agree": 4, "disagree": 0}, "on_each_pair's_order": {"agree": 6, "disagree": 0}, "mean_difference": 0.12, "mean_absolute_difference_as_percent_of_the_mean_size": 13.2, "mean_absolute_difference_in_changes_between_members_as_percent_of_their_mean_size": 9.4}}}, {"quantity": "the barrier from the shallow state to the deep state, in eV", "methods_and_checks": ["Plane-wave PAW DFT in VASP 6.6.1, with its usual datasets at 450 eV. rev-vdW-DF2 made the structures, from the proposals of the learned potential PET-MAD. RPBE, BEEF-vdW and r²SCAN+rVV10 are single points on those, with all lengths scaled to each one's own lattice. The face is an ideal one, in a small cell with no other defect, and energies are electronic unless they say otherwise. The shallow zone is the first 2 to 3 Å under the face, and the deep one the next as many. The values are for one atom going under, while any others stay on the face. Our check against measurements, mostly quoted ones, had only lone atoms in pure metals, with no halogen and only two on a lattice site. It added the interstitials' zero-point energies. For the deepest H's energy against the enthalpy of solution in the bulk, in 14 cases (H), rev-vdW-DF2 was off by a mean 0.11 eV (24% of their mean size), and by 21% in the changes between them, which met our mark. The first figure is 42% in RPBE, 52% in BEEF-vdW and 23% in r²SCAN+rVV10. For the face's state against the deepest, beside the enthalpy of segregation, in 15 cases (C, S, Si and H), rev-vdW-DF2 was off by a mean 0.29 eV (23% of their mean size), and by 56% in the changes between them, which missed our mark. The first figure is 25% in RPBE, 25% in BEEF-vdW and 30% in r²SCAN+rVV10. Those on a lattice site were off by 0.70 eV (50%) and 0.75 eV (79%), against measurements that we had marked beforehand as weak. For the barriers against measured ones, most of which are of diffusion in the bulk and were set beside the inner hop's, in 15 cases (C, H, N and O), rev-vdW-DF2 was off by a mean 0.24 eV (18% of their mean size), and by 34% in the changes between them, which missed our mark. The first figure is 17% in RPBE, 19% in BEEF-vdW and 19% in r²SCAN+rVV10."], "members": [{"member": "H", "rev-vdW-DF2": 0.4, "RPBE": 0.37, "BEEF-vdW": 0.36, "r²SCAN+rVV10": 0.45}, {"member": "B", "note": "The shallow state has one of the film's atoms 1.4 Å off its site, so its energy includes that rearrangement.", "rev-vdW-DF2": 0.92, "RPBE": 0.86, "BEEF-vdW": 0.83, "r²SCAN+rVV10": 1.08}, {"member": "N", "note": "The shallow state has one of the film's atoms 1.2 Å off its site, so its energy includes that rearrangement. The top before the deep state has a whole plane of the film shifted sideways by 0.3 Å, so its energy may depend on the slab's size.", "rev-vdW-DF2": 1.08, "RPBE": 1.05, "BEEF-vdW": 1.03, "r²SCAN+rVV10": 1.19}, {"member": "O", "rev-vdW-DF2": 0.67, "RPBE": 0.62, "BEEF-vdW": 0.61, "r²SCAN+rVV10": 0.76}], "agreement": {"margin": 0.05, "all methods": {"on_each_member's_sign": {"agree": 4, "disagree": 0}, "on_each_pair's_order": {"agree": 6, "disagree": 0}}, "RPBE against rev-vdW-DF2": {"on_each_member's_sign": {"agree": 4, "disagree": 0}, "on_each_pair's_order": {"agree": 6, "disagree": 0}, "mean_difference": -0.0425, "mean_absolute_difference_as_percent_of_the_mean_size": 5.5, "mean_absolute_difference_in_changes_between_members_as_percent_of_their_mean_size": 4.8}, "BEEF-vdW against rev-vdW-DF2": {"on_each_member's_sign": {"agree": 4, "disagree": 0}, "on_each_pair's_order": {"agree": 6, "disagree": 0}, "mean_difference": -0.06, "mean_absolute_difference_as_percent_of_the_mean_size": 7.8, "mean_absolute_difference_in_changes_between_members_as_percent_of_their_mean_size": 7.0}, "r²SCAN+rVV10 against rev-vdW-DF2": {"on_each_member's_sign": {"agree": 4, "disagree": 0}, "on_each_pair's_order": {"agree": 6, "disagree": 0}, "mean_difference": 0.102, "mean_absolute_difference_as_percent_of_the_mean_size": 13.4, "mean_absolute_difference_in_changes_between_members_as_percent_of_their_mean_size": 15.3}}}]}